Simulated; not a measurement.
{"formula": "BaCaLa2Ir", "space_group": "P4/mmm", "property": "Bader charges", "method": {"name": "r²SCAN, with Bader's analysis of the density", "program": "our DFT code", "known_error": "In our tests on over 100 crystals, our DFT code's and VASP's mean charges of an element differed by 0.01 e in the median, and by about 0.3 e at most, in perchlorates, where our DFT code's match a calculation with all the electrons."}, "notes": ["A Bader charge is not an oxidation state: in a salt it's usually smaller, and in an alloy it also counts how the atoms share the space.", "Our own script averages the atoms' charges, and gives any maximum of the density on a bond between two like atoms of a non-metal or metalloid to those atoms.", "Electrons between the atoms, as in an electride, count as an atom's unless the density has a maximum there.", "The values leave out spin–orbit coupling."], "values": {"mean_charges_e": {"Ba": 0.58, "Ca": 1.2, "La": 0.44, "Ir": -2.67}, "mean_basin_volumes_Å3": {"Ba": 42.1, "Ca": 19.5, "La": 42.4, "Ir": 46.7}}, "structure": {"cell": {"a": 5.672, "c": 6.002}, "sites": [["Ba", "1a", 0, 0, 0], ["Ca", "1c", 0.5, 0.5, 0], ["La", "2e", 0, 0.5, 0.5], ["Ir", "1d", 0.5, 0.5, 0.5]], "relaxed_in": "r²SCAN", "starting_structure": "a calculated one from the Alexandria database"}, "ground_state": {"method": "r²SCAN", "program": "our DFT code", "energy_above_hull_meV_per_atom": 51, "magnetic_order": "none"}, "run_times": {"this_property": ["Our DFT code, r²SCAN single point with Bader charges (5 atoms, 432 k-points): 17 s on 4 vCPUs (AMD EPYC)."]}}